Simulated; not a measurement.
{"formula": "Mg3Zn5Ga2", "space_group": "C2/c", "property": "electric field gradients and quadrupole couplings", "method": {"name": "r²SCAN", "program": "dft", "known_error": "In our tests on 74 crystals, 83 quadrupole couplings of various elements lay typically 10% from the measured ones, and within 25% four times in five, though small ones can be far off."}, "notes": ["The gradients are for atoms at rest. Vzz is the tensor's principal value of largest size. A coupling is the size of eQVzz/h, for the isotope's tabulated quadrupole moment Q (Stone, IAEA, INDC(NDS)-0833, 2021). A site's number counts its element's sites in the structure's order.", "The remaining notes are on the crystal's structure and ground state.", "The crystal's structure is within 0.1 Å of space group Ibam."], "caution": "Some of these results are doubtful; see the notes after them.", "structure": {"cell": {"a": 8.395, "b": 19.598, "c": 5.62, "beta": 131.87}, "sites": [["Mg", "4e", 0, 0.0001, 0.25], ["Mg", "8f", 0.1562, 0.2726, 0.1563], ["Zn", "4e", 0, 0.1559, 0.25], ["Zn", "4e", 0, 0.5002, 0.25], ["Zn", "4e", 0, 0.8442, 0.25], ["Zn", "8f", 0.2237, 0.4137, 0.2245], ["Ga", "8f", 0.1664, 0.3766, 0.6671]], "relaxed_in": "r²SCAN", "starting_structure": "a calculated one from the Alexandria database"}, "values": {"sites": {"Mg1": {"Vzz_1e21_V_per_m2": -0.58, "asymmetry": 0.66, "isotope": "25Mg", "quadrupole_coupling_size_MHz": 2.81, "highest_NQR_line_MHz": 0.785}, "Mg2": {"Vzz_1e21_V_per_m2": 0.48, "asymmetry": 0.87, "isotope": "25Mg", "quadrupole_coupling_size_MHz": 2.31, "highest_NQR_line_MHz": 0.623}, "Zn1": {"Vzz_1e21_V_per_m2": -2.13, "asymmetry": 0.18, "isotope": "67Zn", "quadrupole_coupling_size_MHz": 6.3, "highest_NQR_line_MHz": 1.88}, "Zn2": {"Vzz_1e21_V_per_m2": -0.61, "asymmetry": 0.99, "isotope": "67Zn", "quadrupole_coupling_size_MHz": 1.81, "highest_NQR_line_MHz": 0.48}, "Zn3": {"Vzz_1e21_V_per_m2": -2.15, "asymmetry": 0.16, "isotope": "67Zn", "quadrupole_coupling_size_MHz": 6.35, "highest_NQR_line_MHz": 1.9}, "Zn4": {"Vzz_1e21_V_per_m2": 1.46, "asymmetry": 0.32, "isotope": "67Zn", "quadrupole_coupling_size_MHz": 4.3, "highest_NQR_line_MHz": 1.26}, "Ga": {"Vzz_1e21_V_per_m2": -7.21, "asymmetry": 0.12, "Vzz_axis": "towards a neighbouring Zn", "isotope": "69Ga", "quadrupole_coupling_size_MHz": 29.8, "highest_NQR_line_MHz": 14.9}}}, "ground_state": {"method": "r²SCAN", "program": "dft", "energy_above_hull_meV_per_atom": 131, "magnetic_order": "none"}, "notes_on_the_results": {"notes": ["Among the atoms of Ga, Vzz lies along 2 different directions.", "By Löwdin's projections, Ga's p orbital along the axis of Vzz holds 1.15 electrons, and the two across it 1.03 each on average. These counts move charge from anions to cations, so they compare only between sites with like neighbours, and to about 0.03 electron. In our tests an imbalance of under 0.2 electron followed the gradient poorly.", "At Mg1, Mg2, Zn1, Zn2, Zn3 and Zn4, a coarser mesh of k-points may change the gradient by up to a quarter, or by 0.04 × 10²¹ V/m² where it is small.", "Where the asymmetry is near 1, Vzz's sign and axis say little."]}, "run_times": {"this_property": ["r²SCAN single point with electric field gradients, 2 runs (20 atoms): 40 s (288 k-points) and 95 s (576 k-points) on 16 vCPUs (Intel Xeon).", "r²SCAN single point (20 atoms, 270 k-points): 67 s on 16 vCPUs (Intel Xeon).", "Together these used 54 vCPU-minutes."]}}